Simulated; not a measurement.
{"formula": "Ba2NiIrO6", "space_group": "Fm-3m", "property": "lattice thermal conductivity", "of": {"temperature_K": 300}, "method": {"name": "the phonons' Boltzmann equation with three-phonon, four-phonon and isotope scattering but none by spins, and wave-like tunnelling between branches, on forces from r²SCAN+U", "program": "The DFT code, phono3py 4.13 and FourPhonon 1.3, with our own scripts for the force constants", "known_error": "In our test of r²SCAN near 300 K on 44 crystals that are bonded in three dimensions, it lay typically 13% above single crystals' measured values and 50% above polycrystals', and one in ten was off by a factor of 2. None of those was a metal or a magnet, or held hydrogen."}, "notes": ["The crystal is taken as perfectly ordered, and any mixing of its elements on one kind of site, as in a solid solution, would usually lower the conductivity, and greatly if their masses differ widely.", "The conductivity is a mean over directions, for the perfect lattice as it is at 0 K, whether or not that survives to this temperature.", "The force constants were fitted to the forces in 14 randomly displaced supercells, with Born charges found by perturbation theory with PBEsol+U, on the crystal as relaxed in that, with a U of 2.5 eV on Ir and 6.2 eV on Ni.", "The strongest bonds set the cubic forces' share, which says little of a loosely held atom.", "The carriers' medians are weighted by the heat that each mode carries, and that of the free path needn't be the product of the other two. These medians follow whichever modes still carry the heat, so more scattering can raise them.", "Branches are counted from the lowest at each wavevector.", "The phonons' mesh has 729 wavevectors, and a listed mode's share of the heat is that of all its equivalent wavevectors together. The modes nearest Γ also stand for the longer waves that the mesh misses, so their shares, and those of the lowest frequencies, depend on the mesh.", "Tunnelling between branches is in the conductivity, and is left out of the shares of the heat and of the medians.", "The heat capacity and the diffusivity too are the vibrations' alone.", "Wavevectors q are in the reciprocal axes of the conventional cell.", "The values leave out spin–orbit coupling.", "The remaining notes are on the crystal's structure and ground state.", "With spin–orbit coupling a gap in r²SCAN+U is usually too narrow, so it needn't be nearer the real one than the gap without.", "The magnetic orders were compared without spin–orbit coupling, which is strong on Ir, and can change which is lowest.", "r²SCAN+U can choose the wrong magnetic order, or give one to a crystal that really has none."], "caution": "The crystal's structure or ground state is in some doubt; see the notes after the results.", "values": {"conductivity_W_per_m_K": 6.7, "isotopically_pure_conductivity_W_per_m_K": 6.8, "conductivity_in_100_nm_grains_W_per_m_K": 4.7, "frequency_below_which_heat_is_carried_in_100_nm_grains_cm-1": {"50%": 80, "90%": 175}, "percent_of_heat_by_the_lowest_three_branches_in_100_nm_grains": 66, "lattice_thermal_diffusivity_mm2_per_s": 2.6, "isochoric_heat_capacity_MJ_per_m3_K": 2.61, "heat_carriers": {"median_free_path_nm": 33, "median_speed_km_per_s": 2.7, "median_lifetime_ps": 13, "percent_of_heat_capacity_that_carries_half_the_heat": 1.2}, "frequency_below_which_heat_is_carried_cm-1": {"50%": 72, "90%": 158}, "percent_of_heat_by_frequency_cm-1": {"0 to 40": 11, "40 to 60": 24, "60 to 80": 26, "80 to 100": 10, "100 to 120": 11, "120 to 140": 3, "140 to 160": 7, "160 to 180": 3, "180 to 200": 1, "over 200": 5}, "percent_of_heat_by_branch": {"1": 20, "2": 23, "3": 32, "4": 3, "5": 2, "6": 2, "7 to 30": 18}, "modes_that_carry_the_most_heat": [{"branch": 3, "at": "q = (1/9, 1/9, 1/9)", "equivalent_wavevectors": 8, "frequency_cm-1": 45, "speed_km_per_s": 5.5, "lifetime_ps": 29, "percent_of_heat": 8.4}, {"branch": 3, "at": "q = (1/3, 1/9, 1/9)", "equivalent_wavevectors": 24, "frequency_cm-1": 80, "speed_km_per_s": 4.6, "lifetime_ps": 14, "percent_of_heat": 6.0}, {"branch": 3, "at": "q = (2/9, 2/9, 0)", "equivalent_wavevectors": 12, "frequency_cm-1": 70, "speed_km_per_s": 4.9, "lifetime_ps": 19, "percent_of_heat": 5.1}, {"branch": 3, "at": "q = (2/9, 0, 0)", "equivalent_wavevectors": 6, "frequency_cm-1": 48, "speed_km_per_s": 5.0, "lifetime_ps": 25, "percent_of_heat": 4.2}, {"branch": 1, "at": "q = (2/9, 0, 0)", "equivalent_wavevectors": 6, "frequency_cm-1": 30, "speed_km_per_s": 3.1, "lifetime_ps": 41, "percent_of_heat": 2.7}, {"branch": 2, "at": "q = (2/9, 0, 0)", "equivalent_wavevectors": 6, "frequency_cm-1": 30, "speed_km_per_s": 3.1, "lifetime_ps": 41, "percent_of_heat": 2.7}, {"branch": 2, "at": "q = (1/3, 1/9, 1/9)", "equivalent_wavevectors": 24, "frequency_cm-1": 47, "speed_km_per_s": 2.8, "lifetime_ps": 16, "percent_of_heat": 2.6}, {"branch": 1, "at": "q = (1/3, 1/9, 1/9)", "equivalent_wavevectors": 24, "frequency_cm-1": 46, "speed_km_per_s": 2.8, "lifetime_ps": 16, "percent_of_heat": 2.6}], "heat_capacity_weighted_anharmonic_linewidth_percent_of_frequency": 1.6, "cubic_forces_at_classical_thermal_displacements_percent_of_harmonic": 16, "four_phonon_percent_of_heat_carrying_phonons_scattering": 7, "tunnelling_percent_of_conductivity": 3}, "structure": {"cell": {"a": 8.056}, "sites": [["Ba", "8c", 0.25, 0.25, 0.25], ["Ni", "4a", 0, 0, 0], ["Ir", "4b", 0.5, 0.5, 0.5], ["O", "24e", 0.2591, 0, 0]], "relaxed_in": "r²SCAN+U (U = 2.4 eV on Ni)", "starting_structure": "a calculated one from the Alexandria database"}, "ground_state": {"method": "r²SCAN+U", "program": "dft", "energy_above_hull_meV_per_atom": 0, "magnetic_order": "antiferromagnetic"}, "notes_on_the_results": {"notes": ["The forces are those of the antiferromagnetic state that was calculated, at 0 K. Its spins then have less symmetry than the crystal, so the fit averages the force constants over their domains, and misses the harmonic forces by 4.1%. Heat that the spins carry is left out, and so is their scattering of phonons. That scattering would lower the lattice's part, above all where the spins are disordered. In our test at 300 K, MnF₂, MnO and MnTe, and NiO and Fe₂O₃ with a U, came out at 0.7 to 1.4 times their measured conductivities, but Cr₂O₃ at 3.4 times.", "The conductivity would be 8% higher without four-phonon scattering, and 1% higher in the relaxation-time approximation.", "Our own correction for the longest sound waves, which phono3py's mesh samples poorly, gives 12% of the conductivity.", "The grains' walls are taken to scatter every phonon. The conductivity in grains includes 0.20 W/(m K) of tunnelling, which was calculated again with the walls' scattering added to the modes' widths.", "By the fitted force constants, the lowest optical mode at Γ is 125 cm⁻¹, with 100% of its kinetic energy on Ba; and the lowest mode of the waves that double the cell, at L, is 83 cm⁻¹, moving the atoms mostly across the wavevector, with 55% of its kinetic energy on Ba, 33% on Ir and 12% on O. A mode can be low because its atoms are heavy, so these shares needn't show which atom is held most loosely.", "A separate calculation of its harmonic spectrum, by frozen waves, found no imaginary mode at its own wavevectors.", "The remaining notes are on the crystal's structure and ground state.", "In its magnetic order, a distortion shifts atoms by up to 0.01 Å, which is averaged out in the structure that is given.", "The ground state's band edges weren't searched for again with spin–orbit coupling, so its gap with that may be too wide.", "The crystal has moments on Ir, which has no U, and in our tests on such compounds the gap in r²SCAN+U was typically a third of HSE06's."]}, "run_times": {"this_property": ["Drawing of randomly displaced supercells: 2 s on 4 vCPUs (AMD EPYC).", "r²SCAN+U single point, 18 runs (spin-polarised): from 76 s (120 atoms, 6 k-points) to 4.5 min (200 atoms, 6 k-points) on 16 vCPUs (AMD EPYC), summing to 44 min.", "PBEsol+U single point (40 atoms, 16 k-points, spin-polarised): 35 s on 4 vCPUs (AMD EPYC).", "PBEsol+U single point, 2 runs (40 atoms, spin-polarised): 36 s (80 k-points) and 41 s (96 k-points) on 16 vCPUs (AMD EPYC).", "PBEsol+U relaxation (40 atoms, 36 k-points, spin-polarised, 5 steps): 23 s on 16 vCPUs (AMD EPYC).", "PBEsol+U single point with band energies, 2 runs (40 atoms, 80 k-points, spin-polarised): 36 s (bands at 13 k-points) and 84 s (bands at 78 k-points) on 16 vCPUs (AMD EPYC).", "PBEsol+U DFPT permittivity and Born charges with their ground state (40 atoms, 80 k-points, further k-points of its own for the field's response, spin-polarised): 4.8 min on 16 vCPUs (AMD EPYC).", "phono3py and FourPhonon, phonon Boltzmann transport with three-phonon scattering and randomly sampled four-phonon processes, after a fit of force constants to given forces (10 atoms, 729 three-phonon q-points): 44 s on 16 vCPUs (Intel Xeon).", "Together these used 14 vCPU-hours."]}}